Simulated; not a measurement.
{"formula": "La4Mg", "space_group": "R-3m", "property": "orbital make-up of the electronic states", "method": {"name": "r²SCAN, with Löwdin's projections of the states", "program": "our DFT code", "known_error": "In our tests on 61 crystals, our DFT code and VASP agreed within 0.05 eV on a centre and 1 point on a share nine times in ten, but another choice of orbitals often changes a share by 10 to 60% of itself, and typically moves a centre by 0.1 eV, or by 0.3 for an early metal's d and 0.7 for a metal's p."}, "notes": ["Our DFT code projects the states on free atoms' orbitals, made orthogonal by Löwdin's method, and our own script averages over energy, so counts and shares are approximate.", "A shell's centre is the mean energy of the middle 80% of its filled states, over all its element's atoms, and its marks are the means around their 10% and 90% points. Its count includes its share of the bonds, so a formally empty shell has one too.", "Energies are from the Fermi level, and states are counted down to −12 eV, or −17 for La 5d. A shell may have gaps between its marks, so its centre is a mean and needn't be a level. Weight in a distant band can pull a mark far out, and the centre too.", "Densities of states are of both spins, and are converged to about 5%, except beside narrow peaks and in dips. Those at the Fermi level are averaged over about 0.1 eV, so beside a steep edge they take in its tail.", "The rest of the states lies in shells that aren't named, such as most elements' outer s, or in no orbital, as between the atoms. Most metals' empty p shells aren't projected on, so their neighbours' counts and shares take in part of that weight.", "The d shell of La is wide enough to take in part of the neighbours' states, so its weight in the filled states and at the Fermi level can be too high.", "The f shell of La is empty in the free atom, so its count is mixed in from other states, and its weight in the filled states and at the Fermi level depends much on the projection."], "caution": "The crystal's structure or ground state is in some doubt; see the notes after the results.", "values": {"filled_shells": {"La 5d": {"electrons_per_atom": 2.4, "centre_eV": -0.92, "lower_mark_eV": -2.1, "upper_mark_eV": -0.2}, "La 4f": {"electrons_per_atom": 0.1, "centre_eV": -0.55, "lower_mark_eV": -1.4, "upper_mark_eV": -0.1}}, "states_at_the_fermi_level_per_eV_per_atom": 1.48, "mean_states_per_eV_per_atom_in_ranges_from_the_fermi_level": {"−1.5 to 0 eV": 1.32, "−0.3 to 0 eV": 1.4, "0 to 0.3 eV": 1.18, "0 to 1.5 eV": 1.72}, "shares_at_the_fermi_level_percent": {"La 5d": 77, "La 4f": 7, "the rest": 16}, "states_at_the_fermi_level_per_eV_per_atom_of_its_element": {"La 5d": 1.43, "La 4f": 0.13}}, "structure": {"cell": {"a": 5.773, "c": 18.236}, "sites": [["La", "6c", 0, 0, 0.1832], ["La", "6c", 0, 0, 0.3945], ["Mg", "3a", 0, 0, 0]], "relaxed_in": "r²SCAN", "starting_structure": "a calculated one from the Alexandria database"}, "ground_state": {"method": "r²SCAN", "program": "our DFT code", "energy_above_hull_meV_per_atom": 56, "magnetic_order": "none"}, "notes_on_the_results": {"notes": ["Within 1.5 eV of the Fermi level the density of states, per eV and atom and averaged over about 0.1 eV, is highest (2.39) at +1.30 eV. Within 1.5 eV of the Fermi level it is lowest (0.74) at the lower end of that range.", "The remaining notes are on the crystal's structure and ground state.", "The crystal lies 56 meV per atom above another structure of this formula, one from the Materials Project in space group I4/mmm."]}, "run_times": {"this_property": ["Our DFT code, r²SCAN single point with density of states (5 atoms, 8×8×8 k-mesh, 14×14×14 k-mesh for the density of states): 17 s on 16 vCPUs (Intel Xeon)."]}}